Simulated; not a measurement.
{"formula": "Y2MgIn", "space_group": "P4/mmm", "property": "orbital make-up of the electronic states", "method": {"name": "r²SCAN, with Löwdin's projections of the states", "program": "our DFT code", "known_error": "In our tests on 61 crystals, our DFT code and VASP agreed within 0.05 eV on a centre and 1 point on a share nine times in ten, but another choice of orbitals often changes a share by 10 to 60% of itself, and typically moves a centre by 0.1 eV, or by 0.3 for an early metal's d and 0.7 for a metal's p."}, "notes": ["Our DFT code projects the states on free atoms' orbitals, made orthogonal by Löwdin's method, and our own script averages over energy, so counts and shares are approximate.", "A shell's centre is the mean energy of the middle 80% of its filled states, over all its element's atoms, and its marks are the means around their 10% and 90% points. Its count includes its share of the bonds, so a formally empty shell has one too.", "Energies are from the Fermi level, and states are counted down to −17 eV. A shell may have gaps between its marks, so its centre is a mean and needn't be a level. Weight in a distant band can pull a mark far out, and the centre too.", "Densities of states are of both spins, and are converged to about 5%, except beside narrow peaks and in dips. Those at the Fermi level are averaged over about 0.1 eV, so beside a steep edge they take in its tail.", "The rest of the states lies in shells that aren't named, such as most elements' outer s, or in no orbital, as between the atoms. Most metals' empty p shells aren't projected on, so their neighbours' counts and shares take in part of that weight.", "The d shell of Y is wide enough to take in part of the neighbours' states, so its weight in the filled states and at the Fermi level can be too high.", "These states are calculated without spin–orbit coupling, which would split In 5p."], "values": {"filled_shells": {"Y 4d": {"electrons_per_atom": 2.3, "centre_eV": -1.43, "lower_mark_eV": -4.1, "upper_mark_eV": -0.1}, "In 5s": {"electrons_per_atom": 1.2, "centre_eV": -5.76, "lower_mark_eV": -6.8, "upper_mark_eV": -3.7}, "In 5p": {"electrons_per_atom": 2.6, "centre_eV": -1.91, "lower_mark_eV": -4.0, "upper_mark_eV": -0.7}}, "states_at_the_fermi_level_per_eV_per_atom": 0.78, "mean_states_per_eV_per_atom_in_ranges_from_the_fermi_level": {"−1.5 to 0 eV": 0.72, "−0.3 to 0 eV": 0.99, "0 to 0.3 eV": 0.58, "0 to 1.5 eV": 0.79}, "shares_at_the_fermi_level_percent": {"Y 4d": 80, "In 5p": 7, "the rest": 12}, "states_at_the_fermi_level_per_eV_per_atom_of_its_element": {"Y 4d": 1.25, "In 5s": 0.004, "In 5p": 0.22}}, "structure": {"cell": {"a": 5.277, "c": 3.843}, "sites": [["Y", "2e", 0, 0.5, 0.5], ["Mg", "1a", 0, 0, 0], ["In", "1c", 0.5, 0.5, 0]], "relaxed_in": "r²SCAN", "starting_structure": "a calculated one from the Open Quantum Materials Database"}, "ground_state": {"method": "r²SCAN", "program": "our DFT code", "energy_above_hull_meV_per_atom": 13, "magnetic_order": "none"}, "notes_on_the_results": {"notes": ["Within 1.5 eV of the Fermi level the density of states, per eV and atom and averaged over about 0.1 eV, is highest (1.28) at +1.10 eV. Within 1.5 eV of the Fermi level it is lowest (0.40) at −0.65 eV.", "The remaining notes are on the crystal's structure and ground state.", "Another structure of this formula, one built by analogy with a form of Dy₂MgIn, in space group Fm-3m, lies 13 meV per atom below the crystal."]}, "run_times": {"this_property": ["Our DFT code, r²SCAN single point with density of states (4 atoms, 441 k-points, 2,873-point k-mesh for the density of states): 25 s on 4 vCPUs (Intel Xeon)."]}}